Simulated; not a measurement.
{"formula": "Y6WO12", "space_group": "R-3", "property": "infrared spectrum", "method": {"name": "r²SCAN, from the harmonic vibrations at Γ and the Born charges", "program": "dft", "known_error": "In our tests of r²SCAN on 200 measured infrared and Raman lines of 41 crystals, half of the frequencies were within 1.6% and nine in ten within 7%, soft ones worst, but no intensity was compared with a measurement."}, "notes": ["By symmetry, the optical modes are 9Ag + 9Eg, seen in Raman spectra alone; and 9Au + 9Eu, seen in infrared spectra alone.", "The lines are at their harmonic, transverse frequencies. Stability away from Γ wasn't calculated. Only some are described one by one, mostly the strongest. Intensities are areas, averaged over directions and for a mole of the formula as it's written. A relative one has the largest as 100, and is null where symmetry forbids the line. Brackets give the direction of the field that is absorbed. Only the main shares of the kinetic energy are given. A line with no motion named may still stretch bonds.", "The values leave out spin–orbit coupling.", "The remaining notes are on the crystal's structure and ground state.", "In a wide-gap oxide of Ti, V, Nb, Ta, Mo or W, the gap in r²SCAN is typically 0 to 15% below the measured edge of absorption, by our tests."], "values": {"infrared_active_lines": 18, "strongest_line_cm-1": 327, "its_intensity_km_per_mol": 4943, "total_intensity_km_per_mol": 20180, "highest_polar_longitudinal_frequency_cm-1": 698, "lines": [{"frequency_cm-1": 113, "symmetry": "Eg", "relative_intensity": null, "raman_active": true, "kinetic_energy": "Y 89%"}, {"frequency_cm-1": 125, "symmetry": "Eu (⊥ c)", "relative_intensity": 16, "raman_active": false, "kinetic_energy": "Y 51%, W 28%, O 21%"}, {"frequency_cm-1": 155, "symmetry": "Eu (⊥ c)", "relative_intensity": 33, "raman_active": false, "kinetic_energy": "Y 57%, O 31%"}, {"frequency_cm-1": 213, "symmetry": "Eu (⊥ c)", "relative_intensity": 18, "raman_active": false, "kinetic_energy": "Y 75%, O 16%"}, {"frequency_cm-1": 265, "symmetry": "Au (∥ c)", "relative_intensity": 25, "raman_active": false, "kinetic_energy": "O 81%, Y 17%", "motion": "bends WO₆ groups"}, {"frequency_cm-1": 321, "symmetry": "Au (∥ c)", "relative_intensity": 75, "raman_active": false, "kinetic_energy": "O 85%", "motion": "stretches Y–O"}, {"frequency_cm-1": 327, "symmetry": "Eu (⊥ c)", "relative_intensity": 100, "raman_active": false, "kinetic_energy": "O 66%, Y 22%"}, {"frequency_cm-1": 427, "symmetry": "Eu (⊥ c)", "relative_intensity": 67, "raman_active": false, "kinetic_energy": "O 88%", "motion": "stretches Y–O"}, {"frequency_cm-1": 584, "symmetry": "Eu (⊥ c)", "relative_intensity": 21, "raman_active": false, "kinetic_energy": "O 98%", "motion": "stretches Y–O"}, {"frequency_cm-1": 797, "symmetry": "Ag", "relative_intensity": null, "raman_active": true, "kinetic_energy": "O 100%", "motion": "stretches W–O symmetrically"}], "all_absorbing_lines_cm-1": [124, 125, 155, 163, 213, 249, 249, 265, 321, 327, 360, 389, 399, 427, 490, 542, 574, 584], "their_relative_intensities": [1, 16, 33, 1, 18, 3, 1, 25, 75, 100, 15, 3, 3, 67, 8, 12, 8, 21]}, "structure": {"cell": {"a": 9.762, "c": 9.323}, "sites": [["Y", "18f", 0.0419, 0.2546, 0.6439], ["W", "3a", 0, 0, 0], ["O", "18f", 0.0318, 0.2234, 0.4002], ["O", "18f", 0.0377, 0.1825, 0.8878]], "relaxed_in": "r²SCAN", "starting_structure": "a measured one from the Crystallography Open Database"}, "ground_state": {"method": "r²SCAN", "program": "dft", "energy_above_hull_meV_per_atom": 0, "magnetic_order": "none"}, "notes_on_the_results": {"notes": ["The Born charges, as means over directions and each element's atoms, are 3.87 for Y, 7.61 for W and −2.57 for O."]}, "run_times": {"this_property": ["r²SCAN DFPT Γ-point phonons, permittivity and Born charges with their ground state (19 atoms, 54 k-points, 96-point k-mesh for the field's response in a reduced basis): 3.3 min on 16 vCPUs (AMD EPYC)."]}}